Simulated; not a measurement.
{"formula": "Ta5AuS", "space_group": "F-43m", "property": "optical response and colour of a metal", "method": {"name": "r²SCAN", "program": "dft", "known_error": "In our tests on 21 metals, its reflectance near 633 nm missed the measured one by 4 percentage points in the median, but by 19 to 28 in copper, TiN and AuAl₂, and in an earlier test by 38 in VN."}, "notes": ["The spectrum is that of independent particles, without local fields or spin–orbit coupling. The free electrons' damping isn't calculated, but taken as 0.1 eV. The transitions between bands are smeared by 0.1 eV, and their lifetimes, which would smooth peaks and dips, are left out.", "A reflectance is a flat surface's at normal incidence, and the colour is that of its mirror reflection in daylight. They and ε are means over polarisations. The film is free-standing and has that mean ε, and the sunlight is AM1.5G. The sphere is far smaller than the wavelength, and a value for a range is a mean over photon energy.", "The lowest plasmon is taken as the first energy at which ε₁ rises through zero with an ε₂ under 2, or under 5 if that zero is sharp. The strongest peak of energy loss can lie far higher. Over 8 eV ε₁ often grazes zero, so the plasmon can be many eV wide, and another zero could have counted. Its energy hasn't been tested against measurement."], "structure": {"cell": {"a": 12.551}, "sites": [["Ta", "16e", 0.0818, 0.0818, 0.0818], ["Ta", "16e", 0.8676, 0.8676, 0.8676], ["Ta", "24f", 0.2768, 0, 0], ["Ta", "24g", 0.0515, 0.25, 0.25], ["Au", "16e", 0.6495, 0.6495, 0.6495], ["S", "16e", 0.3808, 0.3808, 0.3808]], "relaxed_in": "r²SCAN", "starting_structure": "a calculated one from the Materials Project"}, "values": {"unscreened_plasma_energy_of_free_electrons_eV": 1.87, "lowest_plasmon_eV": 21.38, "interband_onset_eV": null, "reflectance_percent": {"450 nm": 49, "550 nm": 50, "633 nm": 53, "650 nm": 54}, "permittivity_at_633_nm": {"ε1": 3.9, "ε2": 23}, "interband_ε2": {"0.5 eV": 82, "0.75 eV": 52, "1 eV": 30, "1.25 eV": 31, "1.5 eV": 30, "2 eV": 22, "3 eV": 18, "5 eV": 14}, "colour_CIELAB": {"L*": 76, "a*": 2, "b*": 1, "C*": 2}, "sunlight_absorbed_by_an_opaque_piece_percent": 45, "daylight_through_a_10_nm_film_percent": 22, "absorption_of_a_small_sphere_in_water_um2_per_um3": {"400 to 700 nm": 11, "700 to 1350 nm": 4.3}, "mean_interband_ε2_from_800_to_2500_nm": 41}, "ground_state": {"method": "r²SCAN", "program": "dft", "energy_above_hull_meV_per_atom": 0, "magnetic_order": "none"}, "notes_on_the_results": {"notes": ["The mean ε₁ first rises through zero at 0.10 eV, but with an ε₂ of 277 that is too damped to count as a plasmon. The lowest zero that is sharp, or has little loss, is the plasmon at 21.38 eV.", "The mean ε₂ of the transitions between bands is already over 1 at 0.3 eV, the lowest energy that is looked at, so no onset is given. A clear window, in which it stays under 1 just above the plasmon, is looked for only where the plasmon lies under 5 eV.", "The absorption of a small sphere of it in water has no strong, clear peak between 0.5 and 5 eV, but rises to 37 μm² per μm³ by 5 eV. The sphere's plasmon needs ε₁ near −3.5 and a small ε₂."]}, "run_times": {"this_property": ["r²SCAN single point with independent-particle optics (28 atoms, 5×5×5 k-mesh, 245 empty bands): 34 min on 16 vCPUs (AMD EPYC)."]}}